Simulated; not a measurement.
{"material": "amorphous Zr₃₅Al₂₇Ti₂₁Si₁₇ oxide", "nominal_atomic_percent": {"Al": 9.42, "O": 65.1, "Si": 5.93, "Ti": 7.33, "Zr": 12.22}, "how_its_cells_were_made": "The learned potential PET-MAD-S 1.6 cooled 6 melts of about 101 atoms (starting temperature 3400 to 4100 K) at 75 to 90 K/ps, with its pressure corrected to DFT's, to 45% of their starting temperature, and then to 300 K in a few ps. VASP, in r²SCAN+rVV10 without spin, then relaxed each glass's atoms and volume at 0 K. Springs kept the hot anions from pairing. So fast a quench leaves more disorder than a real glass has, and the composition may really crystallise or unmix.", "cell": "Number 5 of 6. One cell's values scatter about the glass's.", "atoms_in_the_cell": {"Al": 10, "O": 67, "Si": 6, "Ti": 8, "Zr": 12}, "structure": {"method": "A learned potential's quench, last relaxed in r²SCAN+rVV10 by our DFT code.", "cubic_cell_side_angstrom": 10.777, "positions_angstrom": {"Al": [[9.46, 4.4, 7.04], [1.23, 9.44, 7.73], [2.02, 1.78, 7.38], [7.2, 0.3, 7.43], [4.49, 1.55, 8.66], [9.59, 0.63, 2.02], [3.67, 6.61, 1.37], [9.61, 10.6, 9.67], [6.17, 3.47, 8.07], [3.36, 6.56, 4.22]], "O": [[0.77, 7.35, 10.33], [8.78, 0.52, 8.21], [4.14, 10.16, 1.88], [9.93, 5.38, 8.84], [3.77, 1.43, 6.86], [0.73, 8.1, 2.58], [5.93, 1.5, 5.13], [8.13, 0.28, 0.99], [10.64, 9.36, 8.87], [4.73, 7.93, 9.68], [4.71, 0.71, 10.2], [7.66, 6.59, 2.74], [1.65, 3.51, 3.67], [0.98, 8.94, 5.93], [10.18, 10.0, 0.71], [0.9, 0.42, 7.44], [6.19, 9.68, 0.17], [7.46, 7.19, 8.3], [2.72, 2.79, 0.87], [2.17, 3.58, 7.5], [6.19, 1.68, 7.9], [6.04, 1.09, 2.45], [10.66, 0.34, 4.85], [2.87, 8.0, 0.7], [2.74, 9.26, 8.73], [1.09, 7.43, 7.87], [3.87, 8.11, 3.72], [8.08, 0.26, 5.84], [6.62, 4.03, 4.15], [10.23, 7.49, 4.54], [3.22, 5.69, 8.36], [9.05, 2.99, 5.84], [8.61, 1.75, 3.24], [4.09, 3.47, 5.08], [1.1, 2.26, 5.81], [0.21, 5.4, 1.65], [8.43, 9.14, 9.84], [4.72, 3.29, 9.05], [7.4, 4.19, 9.01], [2.12, 6.29, 5.37], [9.5, 7.55, 7.05], [10.06, 3.07, 8.1], [6.32, 9.72, 8.07], [5.47, 9.78, 4.44], [1.8, 10.15, 3.51], [4.94, 5.97, 4.71], [0.93, 3.76, 10.19], [10.46, 1.32, 10.08], [9.55, 7.67, 1.0], [0.39, 1.49, 2.07], [6.93, 4.82, 0.84], [6.84, 2.37, 0.04], [3.41, 1.06, 4.31], [9.46, 9.92, 3.1], [0.1, 5.14, 6.21], [3.04, 5.46, 0.19], [5.79, 4.4, 6.7], [1.94, 10.26, 0.36], [9.18, 3.68, 10.76], [7.24, 7.38, 0.24], [7.12, 9.15, 2.69], [7.15, 7.69, 5.57], [9.39, 4.65, 3.57], [5.33, 6.74, 1.9], [2.63, 1.71, 9.09], [8.19, 5.41, 6.43], [2.93, 5.76, 2.73]], "Si": [[7.97, 6.95, 6.76], [4.4, 1.83, 5.36], [6.81, 6.32, 1.36], [7.57, 3.76, 10.55], [5.46, 4.48, 5.17], [10.23, 3.89, 9.53]], "Ti": [[0.17, 9.3, 4.11], [3.76, 9.99, 3.53], [0.8, 8.67, 0.87], [0.44, 7.1, 6.15], [6.28, 0.8, 0.73], [8.23, 9.07, 1.05], [8.35, 3.39, 4.14], [6.52, 8.49, 9.35]], "Zr": [[1.33, 1.4, 3.91], [1.43, 1.39, 0.07], [1.81, 4.32, 1.76], [2.92, 4.03, 9.41], [7.12, 0.23, 3.93], [2.66, 7.24, 9.32], [9.79, 7.51, 9.18], [3.96, 9.65, 10.64], [9.82, 6.52, 2.73], [1.79, 4.24, 5.66], [9.88, 1.21, 6.59], [6.1, 7.84, 3.89]]}}, "density": {"method": "The volume that VASP's r²SCAN+rVV10 gave after the learned potential's quench.", "known_error": "It was 4% from the measured density (root mean square) in 45 oxide glasses and dense films.", "g_per_cm3": 3.96}, "thermal_conductivity": {"method": "Calculated by the harmonic theory of Allen and Feldman, in r²SCAN+rVV10 without spin, by our plane-wave PAW DFT code. That relaxed the cell's atoms again at its volume, to 0.003 eV/Å, and found its force constants by perturbation theory, at 500 eV and Γ. They were interpolated to 4×4×4 wavevectors, with the long-ranged forces of the Born charges. A mode's diffusivity sums its couplings to the others by the heat flux, and we gave that sum's delta function a Gaussian's standard deviation of 1.3 meV, which is four spacings of the lower half of the modes. The modes have Bose–Einstein statistics, and the structure is frozen at every temperature. Anharmonicity, the long free paths of sound waves, any electrons' heat and a film's interfaces are left out.", "known_error": "It usually reads low, and it failed its check on films. For about 55 bulk oxide glasses at room temperature, it gave a median 0.8 of the measured value, and 0.65 to 1.1 for eight in ten. About a quarter of those were measured as diffusivities, which we multiplied by our own heat capacities. For 19 oxide and nitride films the median was 0.8 too, but that range was 0.5 to 1.6, and it predicted the changes between one laboratory's films no better than assuming none. In–Zn and In–Ga–Zn oxides read 0.45 to 0.75, and no oxide of Hf or Zr could be checked. Other temperatures are nearly unchecked, and the cold values can be much lower still, as Si₃N₄'s was at 100 K.", "at_300_k_w_per_m_k": 1.05, "along_x_y_and_z_at_300_k_w_per_m_k": [1.05, 1.11, 0.983], "by_temperature_w_per_m_k": {"100 K": 0.475, "150 K": 0.693, "200 K": 0.851, "250 K": 0.964, "300 K": 1.05, "400 K": 1.15, "500 K": 1.21, "600 K": 1.25}}, "dielectric_response": {"method": "Perturbation theory in r²SCAN+rVV10 by our DFT code, on a shifted 2×2×2 mesh, with the ions' part from the harmonic modes at Γ. One soft mode can dominate that part in a cell.", "known_error": "These weren't themselves checked against measurements. In 356 oxide cells both constants were a median 2% above those of a method in VASP, whose static constant erred by about 25% against measured oxides. That one was 1.6 to 1.8 times too high for five of nine films with much La or Zr, and only 0.4 to 0.6 of the four highest measured constants, those of Nb₂O₅, SrTa₂O₆, LaLuO₃ and a bismuth borate.", "electronic_dielectric_constant": 3.85, "static_dielectric_constant": 14.9, "mean_born_charges_e": {"Al": 3.01, "O": -2.21, "Si": 3.67, "Ti": 4.55, "Zr": 4.94}}, "run_times": ["r²SCAN+rVV10 relaxation, perturbation theory with a field and Allen–Feldman sums in our DFT code (103 atoms): 548 s on 16 vCPUs (AMD EPYC)."]}